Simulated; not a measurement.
{"formula": "GaCl3", "space_group": "C2/m", "property": "Bader charges", "method": {"name": "r²SCAN+rVV10, with Bader's analysis of the density", "program": "our DFT code", "known_error": "In our tests on over 100 crystals, our DFT code's and VASP's mean charges of an element differed by 0.01 e in the median, and by about 0.3 e at most, in perchlorates, where our DFT code's match a calculation with all the electrons."}, "notes": ["A Bader charge is not an oxidation state: in a salt it's usually smaller, and in an alloy it also counts how the atoms share the space.", "Our own script averages the atoms' charges, and gives any maximum of the density on a bond between two like atoms of a non-metal or metalloid to those atoms.", "The remaining notes are on the crystal's structure and ground state.", "In a crystal of molecules, the gap in r²SCAN+rVV10 was typically 35 to 45% narrower than by G₀W₀ in our tests."], "values": {"mean_charges_e": {"Ga": 1.64, "Cl": -0.55}, "mean_basin_volumes_Å3": {"Ga": 10.9, "Cl": 32.7}}, "structure": {"cell": {"a": 11.947, "b": 6.742, "c": 6.959, "beta": 125.78}, "sites": [["Ga", "4i", 0.1599, 0, 0.2322], ["Cl", "4g", 0, 0.2414, 0], ["Cl", "4i", 0.1937, 0, 0.5682], ["Cl", "4i", 0.3231, 0, 0.1965]], "relaxed_in": "r²SCAN+rVV10", "starting_structure": "a measured one from the Crystallography Open Database"}, "ground_state": {"method": "r²SCAN+rVV10", "program": "our DFT code", "energy_above_hull_meV_per_atom": 0, "magnetic_order": "none"}, "notes_on_the_results": {"notes": ["The basins leave out 4% of the cell, where the density is under 0.001 electrons per bohr³."]}, "run_times": {"this_property": ["Our DFT code, r²SCAN+rVV10 single point with Bader charges (8 atoms, 192 k-points): 20 s on 4 vCPUs (AMD EPYC)."]}}